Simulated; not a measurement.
{"material": "amorphous SiO₂/largely crystalline HfO₂ with an oxide layer of 75% Ac and 25% Lu", "family": "dipole layers between amorphous silica and largely crystalline hafnia", "design": {"dopant": "Ac", "codopant": "Lu", "share": 25}, "added_cations_1e14_per_cm2": {"Ac": 5.44, "Lu": 1.81}, "method": "Learned potentials made this structure. NEP89 quenched the two films, and PET-MAD relaxed them, and then, with every mass set to 25 u, melted the middle of the stack at 5000 K, held it at 3200 K for 4.5 ps, cooled it to 1400 K in 9 ps and then to 100 K, and relaxed it. r²SCAN at 500 eV (PAW, Γ point, dipole correction) then relaxed it for up to 12 steps, towards 0.12 eV/Å. Atoms tagged 0 stayed where the potentials put them, and those tagged 2 moved as one body. The undoped stacks' and crystalline oxides' values were calculated beforehand in the DFT code, with the same PAW files. A threshold shift is the vacuum step of a blank, which is the same stack with a layer of HfO₂, less this stack's.", "check_against_measurements": "This method missed its check: for six elements, differences between mean shifts were 0.32 V off, where 0.25 was allowed and predicting no change gives 0.44. That supports a large change's direction, and not its size. The other quantities are unchecked. No measured shift was compared for Ac. No measured shift was compared for Lu.", "limits": "There is no silicon channel, gate metal or fixed charge, and the layer was put at the interface by hand. The potentials have no explicit long-range electrostatics. PET-MAD's energies favour large dipoles more than r²SCAN's do, so it probably exaggerates differences between layers. The slab's free faces can set its gap. The melt's height is fixed by an assumed volume for each oxide, which the added thickness mostly repeats.", "note": "This is one small glass. Its step scatters from glass to glass by 0.6 to 1.2 V, depending on the layer, so only the mean of many is a prediction. A state's shares are as the DFT code divides it among the atoms, and another division would give other shares.", "zero_of_the_shifts": "The blank only adds HfO₂ to HfO₂, which should shift nothing, yet its vacuum step lies 0.26 ± 0.05 V from that of the stack with no layer, for an unknown cause. So the zero of these shifts is unsure by about that much, and those from the blank were mostly more negative than the measured ones.", "threshold_shift_of_all_cells_V": {"mean": -0.499, "standard_error": 0.071, "cells": 128, "mean_from_the_stack_with_no_layer": -0.234}, "r2SCAN": {"vacuum_step_hafnia_less_silica_eV": -0.696, "slab_gap_eV": 4.398, "highest_filled_state_shares": {"Si": 0.01, "O": 0.93, "Hf": 0.02, "Ac": 0.01, "Lu": 0.03}, "lowest_empty_state_shares": {"Si": 0.21, "O": 0.66, "Hf": 0.02, "Ac": 0.09, "Lu": 0.01}, "threshold_shift_V": -1.17, "largest_force_left_eV_per_angstrom": 0.191, "dopants": {"Ac": {"effective_coordination_number": 6.23, "oxygen_bond_angstrom": 2.557, "share_of_its_oxygens_on_Si": 0.67, "share_of_its_oxygens_on_Hf": 0.47}, "Lu": {"effective_coordination_number": 5.22, "oxygen_bond_angstrom": 2.182, "share_of_its_oxygens_on_Si": 0.27, "share_of_its_oxygens_on_Hf": 0.73}}, "Si_O_Si_bridges": 40, "oxygens_on_one_Si": 16, "O_O_bonds": 0}, "structure_from_the_learned_potentials": {"cell_angstrom": [10.5, 10.5, 30.0], "elements": "Si O O O O Si O Si O O O O O O O O Si O O O O Si Si O Si Si Si Si O O O O O O O O O Si O O O Si Si O O O Si O Si Si Si Si O O Si O O O O O O O Si Si O O Si Si O Si O O O O O O O Hf O O O O O O Hf Hf Hf Hf Hf Hf Hf O O Hf Hf Hf Hf Hf Hf Hf Hf Hf Hf O O O O O Hf O O O Hf O O Hf O O O O O O O O O O O O O Hf O O Hf O O O O O Hf O O O O O O O O O Ac O O O Ac O Ac Lu O O Lu O Ac O Ac Ac", "tags": "00000110011001011111111110001000100000011011111001110100100101001111111022111212111212111222212111111221221221112122111222122212221122221112211211111111111111111111", "positions_angstrom": [[9.438, 1.567, 7.59], [3.667, 6.087, 7.75], [10.252, 8.343, 5.97], [7.912, 2.169, 7.743], [0.241, 3.894, 8.871], [5.223, 0.45, 15.867], [0.813, 6.658, 13.172], [0.986, 3.529, 7.498], [6.335, 0.138, 7.505], [5.438, 6.562, 12.104], [4.118, 1.848, 11.311], [3.45, 8.221, 9.273], [4.907, 9.695, 5.613], [9.757, 0.068, 11.233], [9.073, 8.654, 8.469], [5.595, 6.872, 9.722], [1.108, 6.602, 11.587], [6.488, 3.06, 11.774], [0.186, 7.757, 10.771], [1.392, 1.742, 11.214], [2.592, 10.417, 12.82], [6.263, 7.619, 11.039], [8.952, 2.506, 14.841], [1.623, 0.749, 15.527], [9.934, 4.81, 9.905], [6.342, 1.71, 7.86], [2.511, 9.424, 8.683], [1.383, 8.343, 6.173], [4.785, 1.285, 17.198], [2.467, 2.821, 7.62], [5.47, 8.047, 7.553], [5.261, 2.635, 7.044], [8.526, 2.531, 13.144], [9.355, 0.16, 6.81], [1.267, 4.969, 6.824], [10.402, 2.577, 6.734], [9.43, 6.233, 9.21], [3.481, 10.419, 6.025], [10.253, 1.352, 8.984], [1.672, 10.205, 9.812], [8.01, 5.079, 12.841], [2.72, 5.62, 6.503], [4.158, 5.534, 11.669], [8.779, 3.866, 10.613], [5.889, 2.101, 9.414], [6.127, 9.652, 16.238], [0.146, 5.086, 17.56], [7.583, 8.795, 6.224], [6.082, 9.27, 6.689], [5.241, 2.874, 10.678], [2.738, 1.39, 12.046], [9.293, 7.707, 9.814], [2.229, 6.995, 5.739], [3.93, 10.263, 15.07], [9.071, 9.065, 6.881], [2.196, 9.582, 5.454], [1.572, 4.92, 16.847], [1.453, 8.596, 7.779], [3.56, 4.339, 5.837], [6.012, 9.071, 11.645], [3.37, 10.364, 7.665], [7.943, 7.677, 10.788], [4.518, 7.212, 8.562], [3.714, 2.834, 6.524], [2.86, 2.09, 13.571], [0.47, 5.174, 11.101], [2.665, 0.566, 14.366], [8.037, 3.708, 12.062], [2.762, 6.39, 11.342], [0.423, 0.677, 10.324], [4.587, 4.382, 10.528], [3.457, 1.497, 5.594], [0.275, 9.957, 22.519], [3.779, 2.183, 22.727], [1.98, 6.078, 20.723], [5.941, 1.248, 14.659], [7.475, 6.274, 18.732], [7.278, 0.711, 24.108], [5.544, 6.068, 20.463], [7.273, 9.957, 22.521], [2.043, 8.922, 20.923], [5.586, 8.862, 20.879], [3.891, 8.759, 18.896], [5.525, 7.118, 24.539], [7.342, 5.004, 20.452], [3.777, 0.709, 24.106], [9.006, 2.266, 19.249], [9.058, 7.696, 19.031], [7.241, 10.202, 20.383], [2.026, 8.548, 23.003], [9.026, 3.301, 23.023], [9.024, 4.675, 24.492], [2.027, 1.861, 24.543], [7.264, 5.173, 16.983], [5.526, 8.548, 23.003], [0.36, 10.3, 20.309], [3.662, 4.747, 20.414], [3.874, 5.12, 17.006], [5.538, 7.496, 19.049], [3.8, 10.096, 20.422], [5.638, 2.484, 18.774], [7.275, 5.967, 24.118], [3.775, 5.968, 24.117], [7.434, 3.682, 18.804], [9.025, 7.116, 24.538], [5.524, 9.922, 24.47], [8.971, 8.206, 17.034], [2.024, 4.675, 24.492], [5.527, 3.3, 23.024], [3.582, 6.202, 15.384], [7.192, 8.867, 18.853], [3.582, 6.093, 18.785], [0.275, 5.967, 24.116], [9.364, 5.392, 16.646], [3.774, 4.708, 22.538], [0.277, 0.711, 24.106], [8.998, 0.873, 20.684], [10.399, 3.182, 14.941], [0.3, 8.859, 18.978], [0.275, 4.709, 22.537], [5.526, 4.676, 24.492], [7.276, 4.709, 22.537], [5.392, 0.861, 20.056], [0.276, 2.186, 22.728], [9.029, 9.92, 24.471], [2.025, 7.117, 24.537], [3.789, 3.448, 18.764], [3.776, 7.431, 22.722], [0.275, 7.43, 22.72], [9.026, 8.546, 23.004], [9.055, 3.556, 20.879], [7.48, 1.081, 18.528], [2.028, 3.3, 23.023], [9.027, 1.86, 24.545], [7.276, 7.43, 22.72], [7.278, 2.185, 22.729], [1.967, 3.58, 20.871], [5.575, 3.53, 20.719], [0.324, 4.942, 20.518], [5.529, 1.86, 24.546], [2.027, 9.922, 24.472], [2.227, 0.686, 19.775], [8.935, 8.861, 20.773], [3.771, 9.956, 22.518], [7.754, 8.533, 14.02], [5.642, 3.997, 17.034], [5.521, 6.641, 17.184], [10.466, 3.805, 18.609], [7.807, 10.415, 12.677], [8.789, 0.914, 15.196], [9.098, 6.11, 20.603], [7.838, 3.394, 15.652], [1.843, 4.418, 14.31], [3.921, 4.67, 12.994], [2.015, 1.929, 17.59], [2.041, 7.587, 19.253], [3.438, 3.48, 15.813], [10.414, 1.044, 18.554], [8.126, 10.082, 16.826], [6.884, 5.911, 15.166], [9.053, 6.676, 14.33], [0.268, 6.29, 18.673], [5.339, 7.725, 14.787], [5.608, 3.552, 14.434]]}, "structure_after_r2SCAN": {"cell_angstrom": [10.5, 10.5, 30.0], "elements": "Si O O O O Si O Si O O O O O O O O Si O O O O Si Si O Si Si Si Si O O O O O O O O O Si O O O Si Si O O O Si O Si Si Si Si O O Si O O O O O O O Si Si O O Si Si O Si O O O O O O O Hf O O O O O O Hf Hf Hf Hf Hf Hf Hf O O Hf Hf Hf Hf Hf Hf Hf Hf Hf Hf O O O O O Hf O O O Hf O O Hf O O O O O O O O O O O O O Hf O O Hf O O O O O Hf O O O O O O O O O Ac O O O Ac O Ac Lu O O Lu O Ac O Ac Ac", "tags": "00000110011001011111111110001000100000011011111001110100100101001111111022111212111212111222212111111221221221112122111222122212221122221112211211111111111111111111", "positions_angstrom": [[9.438, 1.567, 7.59], [3.667, 6.087, 7.75], [10.252, 8.343, 5.97], [7.912, 2.169, 7.743], [0.241, 3.894, 8.871], [4.988, 0.439, 15.641], [0.882, 6.842, 13.047], [0.986, 3.529, 7.498], [6.335, 0.138, 7.505], [5.37, 6.335, 11.987], [4.151, 1.851, 11.222], [3.45, 8.221, 9.273], [4.907, 9.695, 5.613], [9.805, 0.113, 11.256], [9.073, 8.654, 8.469], [5.616, 6.844, 9.676], [1.108, 6.679, 11.47], [6.451, 3.225, 11.681], [0.194, 7.812, 10.657], [1.414, 1.848, 11.071], [2.514, 10.381, 12.528], [6.257, 7.48, 11.056], [8.866, 2.675, 14.711], [1.296, 0.543, 15.159], [9.926, 4.821, 9.886], [6.342, 1.71, 7.86], [2.511, 9.424, 8.683], [1.383, 8.343, 6.173], [4.554, 1.473, 16.816], [2.467, 2.821, 7.62], [5.47, 8.047, 7.553], [5.261, 2.635, 7.044], [8.564, 2.789, 13.007], [9.355, 0.16, 6.81], [1.267, 4.969, 6.824], [10.402, 2.577, 6.734], [9.43, 6.233, 9.21], [3.481, 10.419, 6.025], [10.253, 1.352, 8.984], [1.683, 10.227, 9.787], [8.123, 5.368, 12.553], [2.72, 5.62, 6.503], [4.064, 5.43, 11.444], [8.737, 3.871, 10.482], [5.921, 2.049, 9.406], [5.78, 9.639, 16.158], [0.004, 5.306, 17.117], [7.583, 8.795, 6.224], [6.082, 9.27, 6.689], [5.231, 2.918, 10.581], [2.737, 1.407, 11.896], [9.27, 7.706, 9.793], [2.229, 6.995, 5.739], [3.706, 10.236, 14.856], [9.071, 9.065, 6.881], [2.196, 9.582, 5.454], [1.414, 5.318, 16.362], [1.453, 8.596, 7.779], [3.56, 4.339, 5.837], [5.938, 8.832, 11.829], [3.37, 10.364, 7.665], [7.908, 7.702, 10.735], [4.518, 7.212, 8.562], [3.714, 2.834, 6.524], [2.766, 2.011, 13.447], [0.442, 5.211, 11.1], [2.438, 0.452, 14.103], [8.006, 3.931, 11.942], [2.737, 6.379, 11.139], [0.442, 0.704, 10.312], [4.55, 4.365, 10.232], [3.457, 1.497, 5.594], [0.096, 10.282, 22.045], [3.6, 2.508, 22.254], [1.79, 6.364, 20.286], [5.807, 1.136, 14.411], [7.313, 6.52, 18.268], [7.098, 1.036, 23.634], [5.36, 6.368, 19.947], [7.094, 10.282, 22.047], [1.862, 9.201, 20.464], [5.414, 9.148, 20.395], [3.705, 9.025, 18.427], [5.346, 7.443, 24.065], [7.148, 5.282, 19.977], [3.598, 1.034, 23.633], [8.796, 2.504, 18.797], [8.899, 7.912, 18.645], [7.053, 10.485, 19.894], [1.847, 8.873, 22.53], [8.847, 3.626, 22.55], [8.845, 5.0, 24.019], [1.848, 2.186, 24.069], [7.091, 5.367, 16.556], [5.347, 8.873, 22.53], [0.159, 10.566, 19.838], [3.474, 5.04, 19.938], [3.65, 5.312, 16.585], [5.37, 7.787, 18.522], [3.605, 10.372, 19.942], [5.428, 2.733, 18.352], [7.096, 6.292, 23.644], [3.596, 6.293, 23.644], [7.224, 3.931, 18.38], [8.846, 7.442, 24.065], [5.345, 10.247, 23.997], [8.902, 8.248, 16.594], [1.845, 5.0, 24.018], [5.348, 3.625, 22.55], [3.564, 6.132, 14.794], [7.097, 9.09, 18.406], [3.365, 6.358, 18.317], [0.096, 6.292, 23.643], [9.196, 5.541, 16.231], [3.595, 5.033, 22.064], [0.098, 1.036, 23.633], [8.794, 1.167, 20.264], [10.347, 3.192, 15.058], [0.107, 9.102, 18.527], [0.096, 5.034, 22.063], [5.346, 5.001, 24.018], [7.097, 5.035, 22.064], [5.183, 1.146, 19.654], [0.097, 2.511, 22.254], [8.85, 10.245, 23.998], [1.846, 7.442, 24.063], [3.587, 3.714, 18.338], [3.597, 7.756, 22.248], [0.096, 7.756, 22.246], [8.847, 8.872, 22.53], [8.885, 3.846, 20.406], [7.244, 1.334, 18.137], [1.849, 3.625, 22.55], [8.848, 2.185, 24.072], [7.096, 7.756, 22.247], [7.099, 2.51, 22.255], [1.781, 3.867, 20.422], [5.387, 3.836, 20.284], [0.161, 5.196, 20.048], [5.35, 2.185, 24.072], [1.848, 10.248, 23.998], [2.029, 0.952, 19.318], [8.781, 9.16, 20.335], [3.592, 10.281, 22.045], [7.713, 9.046, 14.188], [5.429, 4.2, 16.614], [5.3, 6.8, 16.745], [10.351, 4.022, 18.15], [7.724, 10.726, 12.589], [8.655, 1.078, 14.885], [8.919, 6.395, 20.165], [7.669, 3.511, 15.432], [1.621, 4.485, 13.911], [3.703, 4.398, 12.598], [1.732, 2.117, 17.068], [1.855, 7.853, 18.795], [3.14, 3.58, 15.518], [10.19, 1.267, 18.138], [7.9, 10.026, 16.224], [6.869, 6.165, 14.782], [9.065, 7.093, 14.226], [0.092, 6.506, 18.241], [5.181, 7.858, 14.36], [5.316, 3.491, 14.251]]}, "run_times": ["melt and quench of 2 cells with the learned potential PET-MAD, 64 runs (164 atoms): 3,224 to 7,169 s each on 4 vCPUs (AMD EPYC, Intel Xeon).", "r²SCAN relaxation, 128 runs (164 atoms): 343 to 2,541 s each on 16 vCPUs (AMD EPYC, Intel Xeon).", "HSE06 single point, 4 runs (164 atoms): 760 to 2,092 s each on 16 vCPUs (AMD EPYC, Intel Xeon)."]}